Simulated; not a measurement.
{"formula": "VRh2Pt6", "space_group": "C2/m", "property": "magnetocrystalline anisotropy and orbital moments", "method": {"name": "r²SCAN with spin–orbit coupling, in the projected form, by second variation, summed by tetrahedra, without the spins' canting", "program": "dft", "known_error": "On 20 ferromagnetic metals in our tests, given their measured structures and orders, it had the measured easy direction for 16 and the anisotropy constant within a factor of two for 10, but another order can reverse its sign. r²SCAN has no unique form for spins that can tilt. On 60 random magnets with small cells, in the DFT code but with smearing, older PAW data and coarser k-meshes, the spin–orbit part in its multicollinear form, which we trust less, differed from the projected form's by a median of 21%, and had the other sign for 6."}, "notes": ["In the calculated order, spins are opposed in all of the Rh–V pairs at 2.67 Å and in none of the Rh–Rh pairs at 3.71 Å. The real crystal's pattern can be another.", "With so heavy an element, second variation can be a third off a self-consistent result.", "The anisotropy is for 0 K, and includes the dipolar energy. We haven't tested the orbital moments against measurements.", "An element's sites are numbered as they come in the structure."], "caution": "The crystal's structure or ground state is in some doubt; see the notes after the results.", "structure": {"cell": {"a": 8.742, "b": 3.856, "c": 8.274, "beta": 108.66}, "sites": [["V", "2a", 0, 0, 0], ["Rh", "4i", 0.3435, 0, 0.787], ["Pt", "4i", 0.0049, 0, 0.6784], ["Pt", "4i", 0.3313, 0, 0.1059], ["Pt", "4i", 0.334, 0, 0.4476]], "relaxed_in": "r²SCAN", "starting_structure": "a calculated one from the Alexandria database"}, "values": {"anisotropy_constant_MJ_per_m3": 0.41, "anisotropy_energy_meV_per_magnetic_atom": 0.11, "easy_axis": "b", "hard_axis": "[−0.61 0 1]", "direction_is_clear_of_the_k_point_error": true, "spin_magnetisation_T": 0.11, "orbital_moments_μB": {"spins along b": {"V": 0.032, "Rh": 0.022, "Pt1": 0.042, "Pt2": 0.046, "Pt3": 0.028}, "spins along [1 0 0.84]": {"V": 0.035, "Rh": 0.013, "Pt1": 0.05, "Pt2": 0.048, "Pt3": 0.026}}}, "ground_state": {"method": "r²SCAN", "program": "dft", "energy_above_hull_meV_per_atom": 41, "magnetic_order": "ferrimagnetic"}, "notes_on_the_results": {"notes": ["Spin–orbit coupling is added to the collinear state by second variation. In r²SCAN the spin moments within atomic spheres are V −0.84, Rh 0.61, Pt1 0.19, Pt2 0.21, Pt3 0.14 μB. The magnetic atoms are taken to be those of V and Rh.", "The easiest direction is b. Spins along [1 0 0.84] cost 0.113 meV per magnetic atom more, and along [−0.61 0 1], the hardest, 0.496. The barrier between the first two is K = 0.41 MJ/m³, to within about 0.10 from the k-points and how they are summed.", "In meV per magnetic atom, the energy along [1 0 0.84] less that along b is made of +0.106 from spin–orbit coupling in second variation with smearing, +0.007 from removing the smearing and +0.000 from the dipolar fields between the atoms (without a sample's shape). Half the change in each element's spin–orbit energy is V +0.009, Rh +0.096, Pt −0.112. That splits what two elements cause together equally between them, and would add up to the first part if second order were exact. Here the shares add up to −0.007, which is far from it, so they are at best a rough guide to which element causes the anisotropy.", "Orbital moments are means over a site's atoms, projected on orthogonalised (Löwdin) atomic orbitals, in second variation, and positive where parallel to the atom's spin.", "The anisotropy field 2|K|/M would be 9.1 T and the hardness 6.31, but no field, magnetic hardness or energy product is given as a value where μ₀M is under 0.2 T.", "The dipolar part is summed over the spin density of the run without spin–orbit coupling. It leaves out each atom's field on itself, taking an atom to be all the points that lie nearest to it.", "In its projected form, r²SCAN sees the spin density only along the direction that is being tested, so a tilt of the spins away from that direction has no exchange field. Symmetry lets the spins cant when they lie along some of these directions. The projected form leaves out the energy of that canting, which can exceed the whole anisotropy, and reverse its sign.", "The finest k-mesh has 8,100 points. The directions' energies are summed on it by tetrahedra, which have no smearing but converge more slowly with the k-mesh. The density, the spin and orbital moments and the elements' shares have a Gaussian smearing of 0.1 eV. The PAW data and the cutoff, of 627 eV, are the defaults of the DFT code.", "The remaining notes are on the crystal's structure and ground state.", "DFT often gives a metal weak moments that the real one lacks, so this one's may not be real."]}, "run_times": {"this_property": ["r²SCAN single point (9 atoms, 300 k-points, spin-polarised): 35 s on 8 vCPUs (Intel Xeon).", "NumPy and SciPy, dipolar sum over the spin density: 4 s on 8 vCPUs (Intel Xeon).", "r²SCAN single point with force-theorem magnetic anisotropy, continued from the converged state, 2 runs (9 atoms, 300 k-points, spin-polarised): 5.4 min (2,400-point k-mesh for the non-self-consistent bands) and 14 min (8,100-point k-mesh for the non-self-consistent bands) on 8 vCPUs (Intel Xeon).", "Together these used 2.7 vCPU-hours."]}}